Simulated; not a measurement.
{"formula": "Pd7O8", "space_group": "Pm-3", "property": "orbital make-up of the electronic states", "method": {"name": "r²SCAN, with Löwdin's projections of the states", "program": "our DFT code", "known_error": "In our tests on 61 crystals, our DFT code and VASP agreed within 0.05 eV on a centre and 1 point on a share nine times in ten, but another choice of orbitals often changes a share by 10 to 60% of itself, and typically moves a centre by 0.1 eV, or by 0.3 for an early metal's d and 0.7 for a metal's p."}, "notes": ["Our DFT code projects the states on free atoms' orbitals, made orthogonal by Löwdin's method, and our own script averages over energy, so counts and shares are approximate.", "A shell's centre is the mean energy of the middle 80% of its filled states, over all its element's atoms, and its marks are the means around their 10% and 90% points. Its count includes its share of the bonds, so a formally empty shell has one too.", "What a shell has below the lowest energy that is counted, as in the 2s bands of N, O and F, is left out, so its count can be short.", "Energies are from the Fermi level, and states are counted down to −12 eV. A shell may have gaps between its marks, so its centre is a mean and needn't be a level. Weight in a distant band can pull a mark far out, and the centre too.", "Densities of states are of both spins, and are converged to about 5%, except beside narrow peaks and in dips. Those at the Fermi level are averaged over about 0.1 eV, so beside a steep edge they take in its tail.", "The rest of the states lies in shells that aren't named, such as most elements' outer s, or in no orbital, as between the atoms. Most metals' empty p shells aren't projected on, so their neighbours' counts and shares take in part of that weight.", "The remaining notes are on the crystal's structure and ground state.", "Without a U, r²SCAN can turn an insulating oxide or halide with moments into a metal.", "r²SCAN can give a metal moments that are too large, or that the real one lacks, and can choose the wrong order."], "values": {"filled_shells": {"Pd 4d": {"electrons_per_atom": 8.4, "centre_eV": -3.05, "lower_mark_eV": -6.5, "upper_mark_eV": -1.0}, "O 2p": {"electrons_per_atom": 4.9, "centre_eV": -4.72, "lower_mark_eV": -7.1, "upper_mark_eV": -1.2}}, "states_at_the_fermi_level_per_eV_per_atom": 0.3, "mean_states_per_eV_per_atom_in_ranges_from_the_fermi_level": {"−1.5 to 0 eV": 0.76, "−0.3 to 0 eV": 0.34, "0 to 0.3 eV": 0.22, "0 to 1.5 eV": 0.33}, "shares_at_the_fermi_level_percent": {"Pd 4d": 74, "O 2p": 17, "the rest": 8}, "states_at_the_fermi_level_per_eV_per_atom_of_its_element": {"Pd 4d": 0.48, "O 2p": 0.098}}, "structure": {"cell": {"a": 5.673}, "sites": [["Pd", "1a", 0, 0, 0], ["Pd", "6f", 0.2529, 0, 0.5], ["O", "8i", 0.2361, 0.2361, 0.2361]], "relaxed_in": "r²SCAN", "starting_structure": "a calculated one from the Materials Project"}, "ground_state": {"method": "r²SCAN", "program": "our DFT code", "energy_above_hull_meV_per_atom": 73, "magnetic_order": "ferromagnetic"}, "notes_on_the_results": {"notes": ["Within 1.5 eV of the Fermi level the density of states, per eV and atom and averaged over about 0.1 eV, is highest (1.31) at −0.85 eV. Within 1.5 eV of the Fermi level it is lowest (0.14) at +0.80 eV."]}, "run_times": {"this_property": ["Our DFT code, r²SCAN single point with density of states (15 atoms, 6×6×6 k-mesh, 12×12×12 k-mesh for the density of states, spin-polarised): 30 s on 16 vCPUs (Intel Xeon)."]}}